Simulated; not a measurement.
{"formula": "NiCu6Ga", "space_group": "I4/mmm", "property": "Bader charges", "method": {"name": "r²SCAN, with Bader's analysis of the density", "program": "our DFT code", "known_error": "In our tests on over 100 crystals, our DFT code's and VASP's mean charges of an element differed by 0.01 e in the median, and by about 0.3 e at most, in perchlorates, where our DFT code's match a calculation with all the electrons."}, "notes": ["A Bader charge is not an oxidation state: in a salt it's usually smaller, and in an alloy it also counts how the atoms share the space.", "Our own script averages the atoms' charges, and gives any maximum of the density on a bond between two like atoms of a non-metal or metalloid to those atoms.", "Electrons between the atoms, as in an electride, count as an atom's unless the density has a maximum there."], "values": {"mean_charges_e": {"Ni": -0.21, "Cu": -0.02, "Ga": 0.34}, "mean_basin_volumes_Å3": {"Ni": 11.9, "Cu": 11.5, "Ga": 12.1}}, "structure": {"cell": {"a": 3.535, "c": 14.836}, "sites": [["Ni", "2a", 0, 0, 0], ["Cu", "4e", 0, 0, 0.2477], ["Cu", "8g", 0, 0.5, 0.1266], ["Ga", "2b", 0, 0, 0.5]], "relaxed_in": "r²SCAN", "starting_structure": "a calculated one from the Alexandria database"}, "ground_state": {"method": "r²SCAN", "program": "our DFT code", "energy_above_hull_meV_per_atom": 22, "magnetic_order": "none"}, "run_times": {"this_property": ["Our DFT code, r²SCAN single point with Bader charges (8 atoms, 1,125 k-points): 32 s on 4 vCPUs (AMD EPYC)."]}}